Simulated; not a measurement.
{"formula": "HfTi3N4", "space_group": "Pm-3m", "property": "vacancy", "of": {"defect": "Hf vacancy", "charge": 0}, "method": {"name": "r²SCAN supercell, relaxed in a fixed cell", "program": "dft", "known_error": "In 25 pure metals the vacancy's energy was 0.3 eV from the measured one on average and up to 1.1 eV off; no alloy or metallic compound was checked, and of magnetic compounds only two oxides, whose O vacancies were 0.3 and 0.9 eV too high."}, "notes": ["It is in a supercell of 72 atoms that repeats every 9.7 Å.", "In the compound the chemical potential of Hf is at most its element's, and wherever it is lower, the vacancy costs less by as much.", "The values leave out spin–orbit coupling."], "caution": "The crystal's structure or ground state is in some doubt; see the notes after the results.", "values": {"formation_energy_with_its_atom_put_in_its_element_eV": 3.12, "the_same_with_no_atom_moved_eV": 4.42, "element_as": "hcp Hf (space group P6_3/mmc)", "change_of_net_moment_muB": 0.0}, "structure": {"cell": {"a": 4.325}, "sites": [["Hf", "1a", 0, 0, 0], ["Ti", "3c", 0, 0.5, 0.5], ["N", "1b", 0.5, 0.5, 0.5], ["N", "3d", 0.5, 0, 0]], "relaxed_in": "r²SCAN", "starting_structure": "an ordered model of a disordered alloy, made by putting other elements into a structure from the Materials Project or the Crystallography Open Database and relaxing it with the learned potential PET-OMat"}, "ground_state": {"method": "r²SCAN", "program": "dft", "energy_above_hull_meV_per_atom": 37, "magnetic_order": "none"}, "notes_on_the_results": {"notes": ["Relaxing moves the nearest atoms: 6 N by 0.02 Å outwards on average.", "A learned potential (PET-OMat) gave DFT its first guess, and found no other low minimum by pushing the atoms around this vacancy.", "The remaining notes are on the crystal's structure and ground state.", "Another structure of this formula, one from Alexandria in space group Cmmm, lies 6 meV per atom below the crystal."]}, "run_times": {"this_property": ["The learned potential PET-OMat, relaxations of a supercell with a vacancy (71 atoms, 1 defect position): 63 s on 16 vCPUs (AMD EPYC).", "r²SCAN relaxation in a fixed cell, 2 runs (3×3×3 k-mesh, 5 steps): 19 s (71 atoms) and 20 s (72 atoms) on 16 vCPUs (AMD EPYC).", "r²SCAN single point, 5 runs: from 19 s (71 atoms, 3×3×3 k-mesh) to 57 s (71 atoms, 6×6×6 k-mesh) on 16 vCPUs (AMD EPYC), summing to 2.8 min.", "r²SCAN single point (8 atoms, 243 k-points): 17 s on 4 vCPUs (AMD EPYC).", "Together these used 73 vCPU-minutes.", "Its runs, timed or not, include those on the perfect crystal, but not any shared ones behind its element's energy."]}}